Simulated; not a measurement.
{"series": "Ions by the loss of CF3 from Al(CF3)Clₙ, in the gas", "what_changes": "the number of Cl ligands, n", "about": "These values are gathered from the members' own records, and the series may have further members that aren't given here. A pair of members is compared in the methods that have both. The methods disagree on it if two put it in opposite orders, each by more than any stated margin, and it's otherwise too close to tell if one is within that margin. Signs are counted likewise. A percentage is null where the mean size is within the margin. Agreement between methods doesn't show that they're right.", "quantities": [{"quantity": "the threshold at 0 K of dissociative attachment, with the electron on what is lost, in eV", "methods_and_checks": ["A threshold is the least energy that an electron has to bring for the parts at rest, with no barrier or resonance calculated, and a negative one means that the step gives out energy. Single points in PySCF, in a triple-zeta basis with diffuse functions (quadruple zeta for CCSD(T)), on ωB97X-D3(BJ) structures, with a shared spin–orbit shift and, unless the value is vertical, zero-point energy. A member may never have been made. Each ion has the lowest form that any start reached. Other isomers weren't searched for, and may lie lower. Thresholds of attachment aren't checked against measurements."], "members": [{"member": "e⁻ + Al(CF3) → Al + CF3⁻", "ωB97M-V": 1.37, "PBE0-D3(BJ)": 1.35, "r²SCAN-D4": 1.27, "B2GP-PLYP-D3(BJ)": 1.35, "CCSD(T)": 1.33}, {"member": "e⁻ + Al(CF3)Cl → AlCl + CF3⁻", "ωB97M-V": -0.65, "PBE0-D3(BJ)": -0.21, "r²SCAN-D4": -0.1, "B2GP-PLYP-D3(BJ)": -0.41, "CCSD(T)": -0.51}, {"member": "e⁻ + Al(CF3)Cl2 → AlCl2 + CF3⁻", "ωB97M-V": 1.55, "PBE0-D3(BJ)": 1.54, "r²SCAN-D4": 1.47, "B2GP-PLYP-D3(BJ)": 1.53, "CCSD(T)": 1.54}], "agreement": {"margin": 0.05, "all methods": {"on_each_member's_sign": {"agree": 3, "disagree": 0}, "on_each_pair's_order": {"agree": 3, "disagree": 0}}, "PBE0-D3(BJ) against ωB97M-V": {"on_each_member's_sign": {"agree": 3, "disagree": 0}, "on_each_pair's_order": {"agree": 3, "disagree": 0}, "mean_difference": 0.137, "mean_absolute_difference_as_percent_of_the_mean_size": 13.2, "mean_absolute_difference_in_changes_between_members_as_percent_of_their_mean_size": 20.9}, "r²SCAN-D4 against ωB97M-V": {"on_each_member's_sign": {"agree": 3, "disagree": 0}, "on_each_pair's_order": {"agree": 3, "disagree": 0}, "mean_difference": 0.123, "mean_absolute_difference_as_percent_of_the_mean_size": 20.4, "mean_absolute_difference_in_changes_between_members_as_percent_of_their_mean_size": 29.5}, "B2GP-PLYP-D3(BJ) against ωB97M-V": {"on_each_member's_sign": {"agree": 3, "disagree": 0}, "on_each_pair's_order": {"agree": 3, "disagree": 0}, "mean_difference": 0.0667, "mean_absolute_difference_as_percent_of_the_mean_size": 7.8, "mean_absolute_difference_in_changes_between_members_as_percent_of_their_mean_size": 11.8}, "CCSD(T) against ωB97M-V": {"on_each_member's_sign": {"agree": 3, "disagree": 0}, "on_each_pair's_order": {"agree": 3, "disagree": 0}, "mean_difference": 0.03, "mean_absolute_difference_as_percent_of_the_mean_size": 5.3, "mean_absolute_difference_in_changes_between_members_as_percent_of_their_mean_size": 8.2}}}, {"quantity": "the threshold at 0 K of dissociative ionisation, in eV", "methods_and_checks": ["A threshold is the least energy that an electron has to bring for the parts at rest, with no barrier or resonance calculated, and a negative one means that the step gives out energy. Single points in PySCF, in a triple-zeta basis with diffuse functions (quadruple zeta for CCSD(T)), on ωB97X-D3(BJ) structures, with a shared spin–orbit shift and, unless the value is vertical, zero-point energy. A member may never have been made. Each ion has the lowest form that any start reached. Other isomers weren't searched for, and may lie lower. The check that follows covers only the members that are marked as within it. On 16 measured thresholds of dissociative ionisation (of halomethanes, three hydrides and three carbonyls), ωB97M-V is off by a mean of 0.25 eV (2.1%), which passes the limit of 3% that was set beforehand, as do its trends."], "members": [{"member": "e⁻ + Al(CF3) → Al⁺ + CF3 + 2 e⁻", "ωB97M-V": 8.87, "PBE0-D3(BJ)": 8.94, "r²SCAN-D4": 8.93, "B2GP-PLYP-D3(BJ)": 8.88, "CCSD(T)": 9.06}, {"member": "e⁻ + Al(CF3)Cl → AlCl⁺ + CF3 + 2 e⁻", "ωB97M-V": 10.47, "PBE0-D3(BJ)": 10.42, "r²SCAN-D4": 10.38, "B2GP-PLYP-D3(BJ)": 10.38, "CCSD(T)": 10.5}, {"member": "e⁻ + Al(CF3)Cl2 → AlCl2⁺ + CF3 + 2 e⁻", "ωB97M-V": 11.12, "PBE0-D3(BJ)": 10.97, "r²SCAN-D4": 10.93, "B2GP-PLYP-D3(BJ)": 11.0, "CCSD(T)": 11.13}], "agreement": {"margin": 0.05, "all methods": {"on_each_member's_sign": {"agree": 3, "disagree": 0}, "on_each_pair's_order": {"agree": 3, "disagree": 0}}, "PBE0-D3(BJ) against ωB97M-V": {"on_each_member's_sign": {"agree": 3, "disagree": 0}, "on_each_pair's_order": {"agree": 3, "disagree": 0}, "mean_difference": -0.0433, "mean_absolute_difference_as_percent_of_the_mean_size": 0.9, "mean_absolute_difference_in_changes_between_members_as_percent_of_their_mean_size": 9.8}, "r²SCAN-D4 against ωB97M-V": {"on_each_member's_sign": {"agree": 3, "disagree": 0}, "on_each_pair's_order": {"agree": 3, "disagree": 0}, "mean_difference": -0.0733, "mean_absolute_difference_as_percent_of_the_mean_size": 1.1, "mean_absolute_difference_in_changes_between_members_as_percent_of_their_mean_size": 11.1}, "B2GP-PLYP-D3(BJ) against ωB97M-V": {"on_each_member's_sign": {"agree": 3, "disagree": 0}, "on_each_pair's_order": {"agree": 3, "disagree": 0}, "mean_difference": -0.0667, "mean_absolute_difference_as_percent_of_the_mean_size": 0.7, "mean_absolute_difference_in_changes_between_members_as_percent_of_their_mean_size": 5.8}, "CCSD(T) against ωB97M-V": {"on_each_member's_sign": {"agree": 3, "disagree": 0}, "on_each_pair's_order": {"agree": 3, "disagree": 0}, "mean_difference": 0.0767, "mean_absolute_difference_as_percent_of_the_mean_size": 0.8, "mean_absolute_difference_in_changes_between_members_as_percent_of_their_mean_size": 8.0}}}, {"quantity": "the threshold at 0 K of dissociative attachment, with the electron on what remains, in eV", "methods_and_checks": ["A threshold is the least energy that an electron has to bring for the parts at rest, with no barrier or resonance calculated, and a negative one means that the step gives out energy. Single points in PySCF, in a triple-zeta basis with diffuse functions (quadruple zeta for CCSD(T)), on ωB97X-D3(BJ) structures, with a shared spin–orbit shift and, unless the value is vertical, zero-point energy. A member may never have been made. Each ion has the lowest form that any start reached. Other isomers weren't searched for, and may lie lower. Thresholds of attachment aren't checked against measurements."], "members": [{"member": "e⁻ + Al(CF3) → Al⁻ + CF3", "ωB97M-V": 2.89, "PBE0-D3(BJ)": 2.35, "r²SCAN-D4": 2.19, "B2GP-PLYP-D3(BJ)": 2.7, "CCSD(T)": 2.66}, {"member": "e⁻ + Al(CF3)Cl → AlCl⁻ + CF3", "ωB97M-V": 1.17, "PBE0-D3(BJ)": 1.02, "r²SCAN-D4": 1.08, "B2GP-PLYP-D3(BJ)": 1.16, "CCSD(T)": 1.11}, {"member": "e⁻ + Al(CF3)Cl2 → AlCl2⁻ + CF3", "ωB97M-V": 0.96, "PBE0-D3(BJ)": 0.81, "r²SCAN-D4": 0.89, "B2GP-PLYP-D3(BJ)": 0.94, "CCSD(T)": 0.96}], "agreement": {"margin": 0.05, "all methods": {"on_each_member's_sign": {"agree": 3, "disagree": 0}, "on_each_pair's_order": {"agree": 3, "disagree": 0}}, "PBE0-D3(BJ) against ωB97M-V": {"on_each_member's_sign": {"agree": 3, "disagree": 0}, "on_each_pair's_order": {"agree": 3, "disagree": 0}, "mean_difference": -0.28, "mean_absolute_difference_as_percent_of_the_mean_size": 16.7, "mean_absolute_difference_in_changes_between_members_as_percent_of_their_mean_size": 20.2}, "r²SCAN-D4 against ωB97M-V": {"on_each_member's_sign": {"agree": 3, "disagree": 0}, "on_each_pair's_order": {"agree": 3, "disagree": 0}, "mean_difference": -0.287, "mean_absolute_difference_as_percent_of_the_mean_size": 17.1, "mean_absolute_difference_in_changes_between_members_as_percent_of_their_mean_size": 32.6}, "B2GP-PLYP-D3(BJ) against ωB97M-V": {"on_each_member's_sign": {"agree": 3, "disagree": 0}, "on_each_pair's_order": {"agree": 3, "disagree": 0}, "mean_difference": -0.0733, "mean_absolute_difference_as_percent_of_the_mean_size": 4.4, "mean_absolute_difference_in_changes_between_members_as_percent_of_their_mean_size": 9.3}, "CCSD(T) against ωB97M-V": {"on_each_member's_sign": {"agree": 3, "disagree": 0}, "on_each_pair's_order": {"agree": 3, "disagree": 0}, "mean_difference": -0.0967, "mean_absolute_difference_as_percent_of_the_mean_size": 5.8, "mean_absolute_difference_in_changes_between_members_as_percent_of_their_mean_size": 11.9}}}]}